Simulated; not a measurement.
{"formula": "SrNi2P", "space_group": "R-3m", "property": "plasma frequency and Fermi velocity", "method": {"name": "r²SCAN", "program": "The DFT code and BoltzTraP2 26.3.1", "known_error": "In our tests on 28 metals, its plasma frequencies missed the measured ones by 13% in the median and were mostly too high, most of all in the magnets Fe and FeSn, at 1.7 and 2.6 times the measured."}, "notes": ["BoltzTraP2 interpolated the bands from 819 irreducible k-points. The sums over the Fermi surface are at 300 K, without spin–orbit coupling. The plasma frequency is Drude's, unscreened. All electrons are taken to have one mean free path λ, which isn't calculated. Correlations that make electrons heavier are left out."], "values": {"plasma_frequency_eV": 4.92, "rms_fermi_velocity_1e5_m_per_s": 5.7, "resistivity_times_mean_free_path_1e-16_ohm_m2": 12.7, "lowest_plasma_frequency_eV": 1.02, "highest_plasma_frequency_eV": 5.98, "resistivity_times_mean_free_path_along_best_axis_1e-16_ohm_m2": 8.65, "resistivity_times_mean_free_path_along_worst_axis_1e-16_ohm_m2": 188}, "structure": {"cell": {"a": 3.92, "c": 15.623}, "sites": [["Sr", "3a", 0, 0, 0], ["Ni", "6c", 0, 0, 0.1912], ["P", "3b", 0, 0, 0.5]], "relaxed_in": "r²SCAN", "starting_structure": "a calculated one from the Alexandria database"}, "ground_state": {"method": "r²SCAN", "program": "dft", "energy_above_hull_meV_per_atom": 134, "magnetic_order": "none"}, "notes_on_the_results": {"notes": ["The plasma frequency is 5.98 eV in the ab plane and 1.02 along c, with a root mean square of 4.92. On their own k-mesh, these sums have 0.49 states per eV and atom at the Fermi level.", "The resistivity times λ is 8.65 × 10⁻¹⁶ Ω m² in the ab plane and 188 along c, with a harmonic mean of 12.7."]}, "run_times": {"this_property": ["r²SCAN single point with band energies, 4 runs (4 atoms, 700 k-points): from 9 s (bands at 132 k-points) to 13 s (bands at 320 k-points) on 4 vCPUs (AMD EPYC), summing to 46 s.", "r²SCAN single point with band energies (4 atoms, 700 k-points, bands at 819 k-points): 6 s on 16 vCPUs (AMD EPYC).", "BoltzTraP2, band interpolation and Boltzmann transport, 3 runs (4 atoms, 3 bands): from 6 s (132 irreducible k-points) to 8 s (819 irreducible k-points) on 4 vCPUs (AMD EPYC), summing to 20 s.", "Together these used 6.0 vCPU-minutes."]}}